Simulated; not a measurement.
{"formula": "Cu2SiS3", "space_group": "Cc", "property": "elastic stiffness", "method": {"name": "r²SCAN, from the stresses under strains of about 1% with the atoms relaxed, at 0 K", "program": "dft", "known_error": "In our tests of r²SCAN on semiconductors and insulators without moments, the bulk modulus was typically 6% from the measured one (167 crystals), and the shear modulus 4%, mostly too high (57)."}, "notes": ["The constants are the independent ones, in Voigt's notation, with x along a and y in the plane of a and b.", "The first three moduli are a polycrystal's, as Hill's means of Reuss's and Voigt's bounds, and they give the sound speeds and the Debye temperature. The hydrostatic bulk modulus is a single crystal's, in the limit of zero pressure. The minimum conductivity is Cahill's estimate of what vibrations alone would carry in the same solid fully disordered, at high temperature, and isn't the crystal's.", "An elastically stable crystal can still have unstable vibrations.", "The remaining notes are on the crystal's structure and ground state.", "r²SCAN puts Cu's and Ag's filled d levels too high, so such a compound's gap is typically 0.6 to 1.1 eV too narrow, and can close."], "structure": {"cell": {"a": 6.308, "b": 11.102, "c": 6.288, "beta": 108.31}, "sites": [["Cu", "4a", 0, 0.0875, 0], ["Cu", "4a", 0.0003, 0.2551, 0.4978], ["Si", "4a", 0.0216, 0.4152, 0.0203], ["S", "4a", 0.3716, 0.4158, 0.117], ["S", "4a", 0.3824, 0.2387, 0.6178], ["S", "4a", 0.3868, 0.0757, 0.1448]], "relaxed_in": "r²SCAN", "starting_structure": "a calculated one from the Materials Project"}, "values": {"bulk_modulus_GPa": 88.6, "shear_modulus_GPa": 39.5, "young_modulus_GPa": 103, "poisson_ratio": 0.31, "elastically_stable": true, "elastic_constants_GPa": {"C11": 152, "C12": 60.2, "C13": 51.9, "C22": 157, "C23": 53.7, "C33": 157, "C44": 35.0, "C55": 32.8, "C66": 42.9, "C15": 12.6, "C25": -14.4, "C35": -1.1, "C46": -12.7}, "density_g_per_cm3": 3.99, "hydrostatic_bulk_modulus_GPa": 88.6, "bulk_modulus_bounds_GPa": [88.6, 88.6], "shear_modulus_bounds_GPa": [36.9, 42.1], "universal_anisotropy_index": 0.72, "bulk_over_shear_modulus": 2.24, "young_moduli_along_x_y_z_GPa": [112, 115, 131], "linear_compressibilities_along_x_y_z_per_TPa": [3.8, 3.6, 3.89], "longitudinal_sound_speed_km_per_s": 5.95, "transverse_sound_speed_km_per_s": 3.14, "mean_sound_speed_km_per_s": 3.52, "debye_temperature_K": 404, "minimum_lattice_thermal_conductivity_W_per_m_K": 1.0}, "measured": ["Measured: density 3.9 g/cm³ (monoclinic, low-temperature modification, experimental density).", "Measured: density 3.63 g/cm³ (low-temperature)."], "ground_state": {"method": "r²SCAN", "program": "dft", "energy_above_hull_meV_per_atom": 6, "magnetic_order": "none"}, "run_times": {"this_property": ["r²SCAN relaxation in a fixed cell for the elastic constants, 9 runs (12 atoms, 96 k-points): from 19 s (3 steps) to 48 s (6 steps) on 16 vCPUs, summing to 5.3 min."]}}